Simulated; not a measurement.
{"formula": "CaNi2O4", "space_group": "Pbcm", "property": "magnetic ground state among collinear orders", "method": {"name": "r²SCAN+U (U = 2.4 eV on Ni)", "program": "dft", "known_error": "On oxides and halides with a U in our tests, it told rightly whether a magnet has a net moment or is an antiferromagnet in 158 of 184, missed measured ordered moments by 0.3 μB on average, and gave an order to 10 of 11 that really have none. Its competing phases and elements may have used one too. Put on one zero, their energies agreed within 0.13 meV per atom in nine of ten, but about one magnetic run in fifty ended in another state."}, "notes": ["The moments are spins alone, and a site's is that within a sphere whose radius is about 0.4 of its atom's shortest bond.", "A label such as O1 counts that element's sites, in the structure's order.", "In our tests on oxides, the gap in r²SCAN with a U missed measured ones by 0.5 eV on average, and was about as often too wide as too narrow."], "caution": "Some of these results are doubtful; see the notes after them.", "values": {"magnetic_order": "ferromagnetic", "kind_of_order_is_decided_in_this_method": true, "net_moment_μB_per_formula_unit": 2.0, "magnetisation_T": 0.33, "site_moments_μB": {"Ni": 1.04, "O1": -0.07, "O2": -0.1}, "list_of_orders": [{"order": "parallel spins", "energy_meV_per_magnetic_atom": 0}, {"order": "spins opposed in none of the Ni–Ni pairs at 2.86 Å, none at 2.99 Å, half at 3.43 Å and none at 4.32 Å", "energy_meV_per_magnetic_atom": 2.2}, {"order": "spins opposed in all of the Ni–Ni pairs at 2.86 Å, all at 2.99 Å, none at 3.43 Å and none at 4.32 Å", "energy_meV_per_magnetic_atom": 2.7}, {"order": "spins opposed in half of the Ni–Ni pairs at 2.86 Å, half at 2.99 Å, half at 3.43 Å and none at 4.32 Å", "energy_meV_per_magnetic_atom": 3.0}, {"order": "spins opposed in none of the Ni–Ni pairs at 2.86 Å, all at 2.99 Å, none at 3.43 Å and all at 4.32 Å", "energy_meV_per_magnetic_atom": 10.3}]}, "structure": {"cell": {"a": 3.079, "b": 9.678, "c": 9.485}, "sites": [["Ca", "4d", 0.2094, 0.1465, 0.25], ["Ni", "8e", 0.269, 0.6091, 0.5691], ["O", "4c", 0.1241, 0.25, 0], ["O", "4d", 0.2899, 0.8139, 0.25], ["O", "8e", 0.2793, 0.5205, 0.1063]], "relaxed_in": "r²SCAN+U (U = 2.4 eV on Ni)", "starting_structure": "a calculated one from the Materials Project"}, "ground_state": {"method": "r²SCAN+U", "program": "dft", "energy_above_hull_meV_per_atom": 29}, "notes_on_the_results": {"notes": ["By their coarse meshes of k-points, the list's energies can be several meV off.", "Another structure of this formula, one from the Materials Project in space group Pnma, lies 19 meV per atom below the crystal.", "The pairs that O bridges at over 140° are Ni–O–Ni at 4.32 Å (168°).", "This is the lowest state found from 47 collinear starts. The list's distances and energies, per Ni, are from rougher runs with fewer k-points, on the structure relaxed from parallel spins. With the full k-points, and relaxed only where that promised a gain, the best other state lies 2.2 meV per Ni higher. The list leaves out further states, from +3.7 up.", "The electrons with a U may settle in several states, and this is the lowest that a search found in this cell."]}}